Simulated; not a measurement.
{"formula": "AgMg2WO6", "space_group": "P1", "property": "Bader charges", "method": {"name": "r²SCAN, with Bader's analysis of the density", "program": "our DFT code", "known_error": "In our tests on over 100 crystals, our DFT code's and VASP's mean charges of an element differed by 0.01 e in the median, and by about 0.3 e at most, in perchlorates, where our DFT code's match a calculation with all the electrons."}, "notes": ["Sites are numbered by element in the order of the structure's list, and are given only where an element's atoms differ by 0.05 e or more.", "A Bader charge is not an oxidation state: in a salt it's usually smaller, and in an alloy it also counts how the atoms share the space.", "Our own script averages the atoms' charges, and gives any maximum of the density on a bond between two like atoms of a non-metal or metalloid to those atoms.", "The values leave out spin–orbit coupling.", "The remaining notes are on the crystal's structure and ground state.", "r²SCAN can choose the wrong magnetic order, or give one to a crystal that really has none."], "caution": "The crystal's structure or ground state is in some doubt; see the notes after the results.", "values": {"mean_charges_e": {"Ag": 1.0, "Mg": 1.77, "W": 3.11, "O": -1.27}, "charges_of_unlike_sites_e": {"O1": -1.26, "O2": -1.28, "O3": -1.32, "O4": -1.28, "O5": -1.26, "O6": -1.24}, "mean_basin_volumes_Å3": {"Ag": 15.1, "Mg": 4.8, "W": 8.8, "O": 13.4}}, "structure": {"cell": {"a": 5.146, "b": 5.293, "c": 5.548, "alpha": 62.98, "beta": 89.65, "gamma": 61.29}, "sites": [["Ag", "1a", 0, 0, 0], ["Mg", "1a", 0.28, 0.4323, 0.8562], ["Mg", "1a", 0.782, 0.4368, 0.3603], ["W", "1a", 0.4881, 0.0266, 0.4669], ["O", "1a", 0.0888, 0.2411, 0.1747], ["O", "1a", 0.2143, 0.2119, 0.6518], ["O", "1a", 0.4325, 0.4494, 0.1929], ["O", "1a", 0.5269, 0.6122, 0.6206], ["O", "1a", 0.664, 0.9146, 0.1799], ["O", "1a", 0.8561, 0.905, 0.6653]], "relaxed_in": "r²SCAN", "starting_structure": "a calculated one from the Materials Project"}, "ground_state": {"method": "r²SCAN", "program": "our DFT code", "energy_above_hull_meV_per_atom": 96, "magnetic_order": "ferromagnetic"}, "notes_on_the_results": {"notes": ["The remaining notes are on the crystal's structure and ground state.", "Learned potentials relaxed some other structures of this formula and put them higher, and DFT didn't calculate them, so one may still be lower.", "Without a U, the gap in r²SCAN of a compound with moments on an open d shell can be several times too narrow."]}, "run_times": {"this_property": ["Our DFT code, r²SCAN single point with Bader charges (10 atoms, 384 k-points, spin-polarised): 35 s on 16 vCPUs (AMD EPYC)."]}}